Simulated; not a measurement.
{"formula": "CuHf4N3", "space_group": "R-3m", "property": "plasma frequency and Fermi velocity", "method": {"name": "r²SCAN", "program": "The DFT code and BoltzTraP2 26.3.1", "known_error": "In our tests on 28 metals, its plasma frequencies missed the measured ones by 13% in the median and were mostly too high, most of all in the magnets Fe and FeSn, at 1.7 and 2.6 times the measured."}, "notes": ["BoltzTraP2 interpolated the bands from 1456 irreducible k-points. The sums over the Fermi surface are at 300 K, without spin–orbit coupling. The plasma frequency is Drude's, unscreened. All electrons are taken to have one mean free path λ, which isn't calculated. Correlations that make electrons heavier are left out."], "values": {"plasma_frequency_eV": 2.88, "rms_fermi_velocity_1e5_m_per_s": 3.99, "resistivity_times_mean_free_path_1e-16_ohm_m2": 26.9, "lowest_plasma_frequency_eV": 2.68, "highest_plasma_frequency_eV": 2.98, "resistivity_times_mean_free_path_along_best_axis_1e-16_ohm_m2": 26.7, "resistivity_times_mean_free_path_along_worst_axis_1e-16_ohm_m2": 27.4}, "structure": {"cell": {"a": 3.202, "c": 35.605}, "sites": [["Cu", "3a", 0, 0, 0], ["Hf", "6c", 0, 0, 0.1288], ["Hf", "6c", 0, 0, 0.3905], ["N", "3b", 0, 0, 0.5], ["N", "6c", 0, 0, 0.2394]], "relaxed_in": "r²SCAN", "starting_structure": "a calculated one, made by putting other elements into a structure from the Materials Project or the Crystallography Open Database and relaxing it with the learned potential PET-OMat"}, "ground_state": {"method": "r²SCAN", "program": "dft", "energy_above_hull_meV_per_atom": 85, "magnetic_order": "none"}, "notes_on_the_results": {"notes": ["The plasma frequency is 2.98 eV in the ab plane and 2.68 along c, with a root mean square of 2.88. On their own k-mesh, these sums have 0.26 states per eV and atom at the Fermi level.", "The resistivity times λ is 26.7 × 10⁻¹⁶ Ω m² in the ab plane and 27.4 along c, with a harmonic mean of 26.9."]}, "run_times": {"this_property": ["r²SCAN single point with band energies, 2 runs (8 atoms, 432 k-points): 9 s (bands at 72 k-points) and 14 s (bands at 198 k-points) on 4 vCPUs (AMD EPYC).", "r²SCAN single point with band energies, 5 runs (8 atoms, 432 k-points): from 7 s (bands at 512 k-points) to 18 s (bands at 1,456 k-points) on 16 vCPUs, summing to 64 s.", "BoltzTraP2, band interpolation and Boltzmann transport, 4 runs (8 atoms, 4 bands): from 4 s (72 irreducible k-points) to 11 s (1,456 irreducible k-points) on 4 vCPUs (Intel Xeon), summing to 24 s.", "Together these used 20 vCPU-minutes."]}}